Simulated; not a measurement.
{"material": "amorphous Ta₀.₉Sr₀.₁O₂.₃₅ on GaN", "family": "amorphous insulators on GaN and silicon carbide", "design": {"channel": "GaN", "host": "Ta", "guest": "Sr", "share": 0.1, "nitrogen": 0}, "what": "one periodic stack of amorphous Ta₀.₉Sr₀.₁O₂.₃₅ and GaN(0001), with two interfaces", "formula": "Ga120Sr3Ta28H18N120O82", "method": "Quenched from the melt with the learned potential PET-MAD, and partly relaxed in r²SCAN with the channel's inner planes held. The barriers use this stack's line-up, HSE06 edges for the channel, and dielectric-dependent PBE0 edges for the vibrating glass. The channel is two mirrored halves, whose backs are capped with hydrogen and face each other across a gap.", "check_against_measurements": {"summary": "Barriers for holes were compared with 18 photoemission values from three groups, mostly of simple oxides on GaN. A change of insulator within one group's values was 0.63 eV off, against 1.03 eV for predicting no change, but among the metal oxides alone it was hardly better than predicting no change. Barriers for electrons failed the same check (1.6 eV off, no better than no change), and oxynitrides, the interface's own dipole and the other properties are unchecked.", "properties": {"barrier for holes": {"bar": "missed, with an error in a change of 0.63 eV, where 0.5 was allowed and predicting no change gives 1.03", "least_change_taken_as_resolved": "0.65 eV"}}, "failed": {"barrier for electrons": "an error in a change of 1.63 eV, against a bar of 0.50 and 1.60 for predicting no change"}}, "known_limit": "Against 12 measured cases on GaN and SiC, ten of this method's conduction edges were within about 0.8 eV, as often high as low. MgO's was about 3 eV too low, and that of an oxide of Al and Ti 1.5 eV too high. So a change in the barrier for electrons between insulators was no better than predicting none.", "caveats": ["By our own rule, a cell is partly crystallised if its cations' strongest Bragg peak is over half a perfect crystal's. Glassy ones have 0.15 to 0.4 of it, and some lie between.", "The hybrid's gaps of these glasses can miss those of real films by about 2 eV either way. Silica's is 9.9 eV against a measured 8.9 (Afanas'ev and Stesmans, 2000), and MgO's barriers on GaN are 2.3 eV for holes and 0.1 for electrons, against a measured 1.2 and 2.8 (Supardan and colleagues, 2019)."], "against_photoemission": "This very pair wasn't compared. In the check's Ta₂O₅ on GaN, the insulator's conduction edge over the channel's valence edge is 0.78 eV above one group's measured value, and the barrier for holes is 0.44 eV above one group's measured value. This design may miss by another amount.", "quench_ps": 13.8, "partly_crystallised": false, "strongest_bragg_peak_of_the_cations": 0.278, "barriers_ev": {"electrons": 1.223, "holes": 1.356}, "r2scan_gap_at_one_k_point_ev": 2.392, "largest_force_left_ev_angstrom": 0.262, "structure_from_learned_potential": {"lattice_angstrom": [[9.567, 5.524, 0.0], [-9.567, 5.524, 0.0], [0.0, 0.0, 47.461]], "sites_fractional": [["Ga", 0.0018, 0.5065, 0.5915], ["Ga", 0.1681, 0.8372, 0.5907], ["Ga", 0.0079, 0.0076, 0.5901], ["Ga", 0.1726, 0.3384, 0.591], ["Ga", 0.3379, 0.6727, 0.5906], ["Ga", 0.3362, 0.1717, 0.591], ["Ga", 0.5038, 0.507, 0.5895], ["Ga", 0.6664, 0.8395, 0.5884], ["Ga", 0.4999, 0.0034, 0.5927], ["Ga", 0.6709, 0.3434, 0.5926], ["Ga", 0.8354, 0.6738, 0.5884], ["Ga", 0.838, 0.1692, 0.5937], ["N", 0.1689, 0.6701, 0.5779], ["N", 0.336, 0.0041, 0.578], ["N", 0.1719, 0.1732, 0.5764], ["N", 0.3359, 0.5057, 0.5772], ["N", 0.5014, 0.8414, 0.5765], ["N", 0.5039, 0.3387, 0.5777], ["N", 0.67, 0.6745, 0.5758], ["N", 0.8383, 0.0058, 0.5779], ["N", 0.6706, 0.1725, 0.5804], ["N", 0.8356, 0.5055, 0.577], ["N", 0.0028, 0.8386, 0.5765], ["N", 0.0023, 0.3379, 0.5794], ["Ga", 0.1668, 0.667, 0.5367], ["Ga", 0.3341, 0.0006, 0.5368], ["Ga", 0.1677, 0.1676, 0.5361], ["Ga", 0.3335, 0.5007, 0.5363], ["Ga", 0.4998, 0.8345, 0.536], ["Ga", 0.5007, 0.3338, 0.5367], ["Ga", 0.6671, 0.6676, 0.5354], ["Ga", 0.8346, 0.0013, 0.5366], ["Ga", 0.6673, 0.1672, 0.5378], ["Ga", 0.8333, 0.5, 0.5363], ["Ga", 0.0006, 0.8343, 0.536], ["Ga", 0.0001, 0.3336, 0.5374], ["N", 0.0, 0.5, 0.523], ["N", 0.1667, 0.8333, 0.523], ["N", 0.0, 0.0, 0.523], ["N", 0.1667, 0.3333, 0.523], ["N", 0.3333, 0.6667, 0.523], ["N", 0.3333, 0.1667, 0.523], ["N", 0.5, 0.5, 0.523], ["N", 0.6667, 0.8333, 0.523], ["N", 0.5, 0.0, 0.523], ["N", 0.6667, 0.3333, 0.523], ["N", 0.8333, 0.6667, 0.523], ["N", 0.8333, 0.1667, 0.523], ["Ga", 0.0, 0.5, 0.4817], ["Ga", 0.1667, 0.8333, 0.4817], ["Ga", 0.0, 0.0, 0.4817], ["Ga", 0.1667, 0.3333, 0.4817], ["Ga", 0.3333, 0.6667, 0.4817], ["Ga", 0.3333, 0.1667, 0.4817], ["Ga", 0.5, 0.5, 0.4817], ["Ga", 0.6667, 0.8333, 0.4817], ["Ga", 0.5, 0.0, 0.4817], ["Ga", 0.6667, 0.3333, 0.4817], ["Ga", 0.8333, 0.6667, 0.4817], ["Ga", 0.8333, 0.1667, 0.4817], ["N", 0.1667, 0.6667, 0.4682], ["N", 0.3333, 1.0, 0.4682], ["N", 0.1667, 0.1667, 0.4682], ["N", 0.3333, 0.5, 0.4682], ["N", 0.5, 0.8333, 0.4682], ["N", 0.5, 0.3333, 0.4682], ["N", 0.6667, 0.6667, 0.4682], ["N", 0.8333, 1.0, 0.4682], ["N", 0.6667, 0.1667, 0.4682], ["N", 0.8333, 0.5, 0.4682], ["N", 0.0, 0.8333, 0.4682], ["N", 1.0, 0.3333, 0.4682], ["Ga", 0.1667, 0.6667, 0.427], ["Ga", 0.3333, 1.0, 0.427], ["Ga", 0.1667, 0.1667, 0.427], ["Ga", 0.3333, 0.5, 0.427], ["Ga", 0.5, 0.8333, 0.427], ["Ga", 0.5, 0.3333, 0.427], ["Ga", 0.6667, 0.6667, 0.427], ["Ga", 0.8333, 1.0, 0.427], ["Ga", 0.6667, 0.1667, 0.427], ["Ga", 0.8333, 0.5, 0.427], ["Ga", 0.0, 0.8333, 0.427], ["Ga", 1.0, 0.3333, 0.427], ["N", 0.0, 0.5, 0.4135], ["N", 0.1667, 0.8333, 0.4135], ["N", 0.0, 0.0, 0.4135], ["N", 0.1667, 0.3333, 0.4135], ["N", 0.3333, 0.6667, 0.4135], ["N", 0.3333, 0.1667, 0.4135], ["N", 0.5, 0.5, 0.4135], ["N", 0.6667, 0.8333, 0.4135], ["N", 0.5, 0.0, 0.4135], ["N", 0.6667, 0.3333, 0.4135], ["N", 0.8333, 0.6667, 0.4135], ["N", 0.8333, 0.1667, 0.4135], ["Ga", 0.0, 0.5, 0.3723], ["Ga", 0.1667, 0.8333, 0.3723], ["Ga", 0.0, 0.0, 0.3723], ["Ga", 0.1667, 0.3333, 0.3723], ["Ga", 0.3333, 0.6667, 0.3723], ["Ga", 0.3333, 0.1667, 0.3723], ["Ga", 0.5, 0.5, 0.3723], ["Ga", 0.6667, 0.8333, 0.3723], ["Ga", 0.5, 0.0, 0.3723], ["Ga", 0.6667, 0.3333, 0.3723], ["Ga", 0.8333, 0.6667, 0.3723], ["Ga", 0.8333, 0.1667, 0.3723], ["N", 0.1667, 0.6667, 0.3588], ["N", 0.3333, 1.0, 0.3588], ["N", 0.1667, 0.1667, 0.3588], ["N", 0.3333, 0.5, 0.3588], ["N", 0.5, 0.8333, 0.3588], ["N", 0.5, 0.3333, 0.3588], ["N", 0.6667, 0.6667, 0.3588], ["N", 0.8333, 1.0, 0.3588], ["N", 0.6667, 0.1667, 0.3588], ["N", 0.8333, 0.5, 0.3588], ["N", 0.0, 0.8333, 0.3588], ["N", 1.0, 0.3333, 0.3588], ["H", 0.3333, 1.0, 0.3373], ["H", 0.1667, 0.1667, 0.3373], ["H", 0.3333, 0.5, 0.3373], ["H", 0.5, 0.8333, 0.3373], ["H", 0.6667, 0.6667, 0.3373], ["H", 0.6667, 0.1667, 0.3373], ["H", 0.8333, 0.5, 0.3373], ["H", 0.0, 0.8333, 0.3373], ["H", 1.0, 0.3333, 0.3373], ["Ga", 0.9978, 0.4982, 0.9984], ["Ga", 0.1663, 0.8303, 0.0008], ["Ga", 0.9996, 0.0025, 0.0012], ["Ga", 0.1658, 0.3319, 0.999], ["Ga", 0.3299, 0.6638, 0.0014], ["Ga", 0.3383, 0.1651, 0.9977], ["Ga", 0.4986, 0.4994, 0.0016], ["Ga", 0.6648, 0.831, 0.9991], ["Ga", 0.5, 0.9986, 0.0013], ["Ga", 0.6672, 0.3345, 0.0031], ["Ga", 0.8363, 0.6673, 0.0008], ["Ga", 0.8309, 0.1669, 0.001], ["N", 0.1624, 0.6625, 0.014], ["N", 0.3317, 0.998, 0.0136], ["N", 0.1724, 0.1682, 0.0125], ["N", 0.3303, 0.4978, 0.0143], ["N", 0.4984, 0.8302, 0.0135], ["N", 0.4983, 0.3322, 0.0137], ["N", 0.6683, 0.666, 0.0132], ["N", 0.829, 0.9985, 0.0138], ["N", 0.6655, 0.1655, 0.0148], ["N", 0.8361, 0.5025, 0.0144], ["N", 0.002, 0.8364, 0.0134], ["N", 0.0003, 0.3329, 0.0132], ["Ga", 0.1656, 0.6655, 0.0547], ["Ga", 0.333, 0.0001, 0.0545], ["Ga", 0.1686, 0.1677, 0.054], ["Ga", 0.3323, 0.4994, 0.0549], ["Ga", 0.5001, 0.8328, 0.0546], ["Ga", 0.499, 0.3326, 0.0548], ["Ga", 0.6672, 0.6669, 0.0545], ["Ga", 0.8323, 0.9997, 0.0547], ["Ga", 0.6668, 0.1662, 0.0553], ["Ga", 0.8348, 0.5009, 0.055], ["Ga", 0.0006, 0.834, 0.0547], ["Ga", 0.0007, 0.3339, 0.0543], ["N", 0.0, 0.5, 0.0682], ["N", 0.1667, 0.8333, 0.0682], ["N", 0.0, 0.0, 0.0682], ["N", 0.1667, 0.3333, 0.0682], ["N", 0.3333, 0.6667, 0.0682], ["N", 0.3333, 0.1667, 0.0682], ["N", 0.5, 0.5, 0.0682], ["N", 0.6667, 0.8333, 0.0682], ["N", 0.5, 0.0, 0.0682], ["N", 0.6667, 0.3333, 0.0682], ["N", 0.8333, 0.6667, 0.0682], ["N", 0.8333, 0.1667, 0.0682], ["Ga", 0.0, 0.5, 0.1094], ["Ga", 0.1667, 0.8333, 0.1094], ["Ga", 0.0, 0.0, 0.1094], ["Ga", 0.1667, 0.3333, 0.1094], ["Ga", 0.3333, 0.6667, 0.1094], ["Ga", 0.3333, 0.1667, 0.1094], ["Ga", 0.5, 0.5, 0.1094], ["Ga", 0.6667, 0.8333, 0.1094], ["Ga", 0.5, 0.0, 0.1094], ["Ga", 0.6667, 0.3333, 0.1094], ["Ga", 0.8333, 0.6667, 0.1094], ["Ga", 0.8333, 0.1667, 0.1094], ["N", 0.1667, 0.6667, 0.1229], ["N", 0.3333, 1.0, 0.1229], ["N", 0.1667, 0.1667, 0.1229], ["N", 0.3333, 0.5, 0.1229], ["N", 0.5, 0.8333, 0.1229], ["N", 0.5, 0.3333, 0.1229], ["N", 0.6667, 0.6667, 0.1229], ["N", 0.8333, 1.0, 0.1229], ["N", 0.6667, 0.1667, 0.1229], ["N", 0.8333, 0.5, 0.1229], ["N", 0.0, 0.8333, 0.1229], ["N", 1.0, 0.3333, 0.1229], ["Ga", 0.1667, 0.6667, 0.1642], ["Ga", 0.3333, 1.0, 0.1642], ["Ga", 0.1667, 0.1667, 0.1642], ["Ga", 0.3333, 0.5, 0.1642], ["Ga", 0.5, 0.8333, 0.1642], ["Ga", 0.5, 0.3333, 0.1642], ["Ga", 0.6667, 0.6667, 0.1642], ["Ga", 0.8333, 1.0, 0.1642], ["Ga", 0.6667, 0.1667, 0.1642], ["Ga", 0.8333, 0.5, 0.1642], ["Ga", 0.0, 0.8333, 0.1642], ["Ga", 1.0, 0.3333, 0.1642], ["N", 0.0, 0.5, 0.1777], ["N", 0.1667, 0.8333, 0.1777], ["N", 0.0, 0.0, 0.1777], ["N", 0.1667, 0.3333, 0.1777], ["N", 0.3333, 0.6667, 0.1777], ["N", 0.3333, 0.1667, 0.1777], ["N", 0.5, 0.5, 0.1777], ["N", 0.6667, 0.8333, 0.1777], ["N", 0.5, 0.0, 0.1777], ["N", 0.6667, 0.3333, 0.1777], ["N", 0.8333, 0.6667, 0.1777], ["N", 0.8333, 0.1667, 0.1777], ["Ga", 0.0, 0.5, 0.2189], ["Ga", 0.1667, 0.8333, 0.2189], ["Ga", 0.0, 0.0, 0.2189], ["Ga", 0.1667, 0.3333, 0.2189], ["Ga", 0.3333, 0.6667, 0.2189], ["Ga", 0.3333, 0.1667, 0.2189], ["Ga", 0.5, 0.5, 0.2189], ["Ga", 0.6667, 0.8333, 0.2189], ["Ga", 0.5, 0.0, 0.2189], ["Ga", 0.6667, 0.3333, 0.2189], ["Ga", 0.8333, 0.6667, 0.2189], ["Ga", 0.8333, 0.1667, 0.2189], ["N", 0.1667, 0.6667, 0.2324], ["N", 0.3333, 1.0, 0.2324], ["N", 0.1667, 0.1667, 0.2324], ["N", 0.3333, 0.5, 0.2324], ["N", 0.5, 0.8333, 0.2324], ["N", 0.5, 0.3333, 0.2324], ["N", 0.6667, 0.6667, 0.2324], ["N", 0.8333, 1.0, 0.2324], ["N", 0.6667, 0.1667, 0.2324], ["N", 0.8333, 0.5, 0.2324], ["N", 0.0, 0.8333, 0.2324], ["N", 1.0, 0.3333, 0.2324], ["H", 0.3333, 1.0, 0.2539], ["H", 0.1667, 0.1667, 0.2539], ["H", 0.3333, 0.5, 0.2539], ["H", 0.5, 0.8333, 0.2539], ["H", 0.6667, 0.6667, 0.2539], ["H", 0.6667, 0.1667, 0.2539], ["H", 0.8333, 0.5, 0.2539], ["H", 0.0, 0.8333, 0.2539], ["H", 1.0, 0.3333, 0.2539], ["O", 0.9876, 0.036, 0.964], ["O", 0.1324, 0.5084, 0.6974], ["O", 0.5422, 0.5552, 0.6265], ["O", 0.2141, 0.6673, 0.7452], ["Ta", 0.9529, 0.1339, 0.9369], ["O", 0.347, 0.1821, 0.6295], ["O", 0.9688, 0.7029, 0.6733], ["O", 0.9839, 0.1295, 0.795], ["Ta", 0.3307, 0.486, 0.9394], ["Ta", 0.4851, 0.838, 0.6537], ["Ta", 0.6496, 0.7883, 0.9218], ["O", 0.8344, 0.2638, 0.8075], ["O", 0.0545, 0.163, 0.6743], ["Sr", 0.7073, 0.388, 0.7655], ["Ta", 0.1512, 0.6594, 0.7833], ["O", 0.0907, 0.1476, 0.911], ["O", 0.9711, 0.6058, 0.7911], ["O", 0.9787, 0.8555, 0.9068], ["O", 0.2009, 0.3312, 0.6288], ["O", 0.9443, 0.295, 0.9141], ["O", 0.6986, 0.1021, 0.8579], ["O", 0.8417, 0.194, 0.9617], ["O", 0.3486, 0.3738, 0.9107], ["O", 0.9093, 0.3796, 0.8634], ["Ta", 0.8534, 0.067, 0.6665], ["O", 0.1273, 0.0386, 0.8601], ["O", 0.827, 0.4848, 0.9138], ["O", 0.8724, 0.6859, 0.9623], ["O", 0.9773, 0.4877, 0.9593], ["O", 0.7177, 0.6663, 0.915], ["O", 0.6357, 0.8402, 0.883], ["O", 0.6232, 0.1962, 0.92], ["Ta", 0.6161, 0.7595, 0.7513], ["O", 0.9771, 0.5218, 0.6299], ["O", 0.8176, 0.4086, 0.6833], ["O", 0.6647, 0.9677, 0.8078], ["O", 0.2719, 0.8735, 0.8624], ["O", 0.7982, 0.9902, 0.9208], ["O", 0.8731, 0.1931, 0.6984], ["Ta", 0.523, 0.4837, 0.7031], ["O", 0.3628, 0.8781, 0.9189], ["O", 0.3627, 0.7034, 0.6284], ["Ta", 0.1015, 0.8653, 0.8771], ["Ta", 0.0288, 0.0272, 0.8198], ["O", 0.8499, 0.8832, 0.6653], ["O", 0.3021, 0.6385, 0.9624], ["O", 0.8759, 0.9927, 0.845], ["O", 0.1438, 0.8375, 0.6287], ["O", 0.4699, 0.785, 0.8399], ["O", 0.7534, 0.457, 0.8296], ["O", 0.4746, 0.3578, 0.797], ["Ta", 0.4048, 0.2197, 0.8222], ["O", 0.4579, 0.6617, 0.9198], ["O", 0.1736, 0.8011, 0.9623], ["Ta", 0.813, 0.3416, 0.9391], ["O", 0.0804, 0.7062, 0.9082], ["O", 0.6494, 0.8395, 0.6277], ["O", 0.4922, 0.7931, 0.7305], ["Ta", 0.2224, 0.7161, 0.9346], ["O", 0.8546, 0.149, 0.6324], ["Sr", 0.4576, 0.5522, 0.8225], ["Ta", 0.8173, 0.6544, 0.8168], ["O", 0.982, 0.7424, 0.8522], ["O", 0.2489, 0.8231, 0.8043], ["O", 0.6733, 0.5507, 0.6743], ["O", 0.7036, 0.1549, 0.7599], ["O", 0.6565, 0.9835, 0.6739], ["O", 0.5348, 0.697, 0.6742], ["Ta", 0.9446, 0.3828, 0.7057], ["O", 0.3726, 0.154, 0.9595], ["O", 0.5494, 0.1802, 0.8282], ["O", 0.4642, 0.4947, 0.9636], ["O", 0.1938, 0.0248, 0.6733], ["O", 0.8315, 0.6847, 0.6284], ["O", 0.7283, 0.6096, 0.7835], ["Ta", 0.3154, 0.6541, 0.7135], ["O", 0.6927, 0.3455, 0.9653], ["O", 0.6454, 0.642, 0.727], ["O", 0.3504, 0.7846, 0.6837], ["O", 0.1879, 0.5304, 0.916], ["Ta", 0.6842, 0.9333, 0.8488], ["O", 0.6885, 0.3786, 0.6313], ["Ta", 0.2228, 0.2156, 0.6542], ["O", 0.1466, 0.3172, 0.8692], ["Ta", 0.6666, 0.6957, 0.6497], ["O", 0.2241, 0.0947, 0.8087], ["O", 0.2175, 0.5794, 0.8087], ["O", 0.312, 0.0918, 0.9023], ["Ta", 0.4463, 0.0761, 0.9342], ["O", 0.3762, 0.3019, 0.854], ["Ta", 0.8472, 0.5332, 0.6522], ["Ta", 0.0734, 0.4185, 0.8836], ["O", 0.1654, 0.3378, 0.9592], ["O", 0.3784, 0.3368, 0.6771], ["Ta", 0.2887, 0.7452, 0.8391], ["O", 0.4938, 0.9925, 0.6324], ["O", 0.3701, 0.5185, 0.7163], ["O", 0.774, 0.9373, 0.7584], ["O", 0.1864, 0.5919, 0.8626], ["Sr", 0.5199, 0.1954, 0.6638], ["Ta", 0.0469, 0.8826, 0.6543], ["Ta", 0.2494, 0.2113, 0.8885], ["O", 0.5059, 0.0052, 0.9631], ["Ta", 0.888, 0.6729, 0.9246], ["O", 0.92, 0.418, 0.7412], ["Ta", 0.7893, 0.0892, 0.7817], ["Ta", 0.7543, 0.2877, 0.8384], ["O", 0.6558, 0.8119, 0.961], ["O", 0.5061, 0.675, 0.7806], ["O", 0.7001, 0.7002, 0.8355], ["O", 0.5524, 0.3601, 0.7215], ["O", 0.9535, 0.8549, 0.8047], ["O", 0.0479, 0.0233, 0.628]]}, "structure_after_r2scan": {"lattice_angstrom": [[9.567, 5.524, 0.0], [-9.567, 5.524, 0.0], [0.0, 0.0, 47.461]], "sites_fractional": [["Ga", 0.9996, 0.501, 0.5914], ["Ga", 0.165, 0.8317, 0.5906], ["Ga", 0.0045, 0.0011, 0.5901], ["Ga", 0.1699, 0.3324, 0.5909], ["Ga", 0.3345, 0.6665, 0.5909], ["Ga", 0.333, 0.1648, 0.5904], ["Ga", 0.5009, 0.5009, 0.5896], ["Ga", 0.664, 0.8331, 0.5891], ["Ga", 0.4967, 0.9965, 0.5928], ["Ga", 0.6678, 0.3366, 0.5928], ["Ga", 0.8327, 0.6678, 0.589], ["Ga", 0.8354, 0.1636, 0.5939], ["N", 0.1666, 0.6651, 0.5779], ["N", 0.3336, 0.9975, 0.5778], ["N", 0.1685, 0.1669, 0.5763], ["N", 0.3337, 0.5004, 0.5773], ["N", 0.4993, 0.8352, 0.5769], ["N", 0.5015, 0.3332, 0.5778], ["N", 0.6676, 0.6689, 0.5761], ["N", 0.8348, 0.0, 0.5781], ["N", 0.6677, 0.1663, 0.5805], ["N", 0.8328, 0.5, 0.5773], ["N", 0.9995, 0.8328, 0.5766], ["N", 0.9998, 0.3323, 0.5794], ["Ga", 0.1667, 0.6665, 0.5367], ["Ga", 0.3337, 0.9996, 0.5367], ["Ga", 0.1672, 0.1669, 0.536], ["Ga", 0.3332, 0.5001, 0.5364], ["Ga", 0.4996, 0.834, 0.5363], ["Ga", 0.5006, 0.3333, 0.5367], ["Ga", 0.667, 0.6672, 0.5357], ["Ga", 0.8339, 0.0005, 0.5368], ["Ga", 0.6668, 0.1665, 0.5379], ["Ga", 0.833, 0.4996, 0.5365], ["Ga", 0.0001, 0.8335, 0.536], ["Ga", 0.9998, 0.3329, 0.5374], ["N", 0.0, 0.5, 0.523], ["N", 0.1667, 0.8333, 0.523], ["N", 0.0, 0.0, 0.523], ["N", 0.1667, 0.3333, 0.523], ["N", 0.3333, 0.6667, 0.523], ["N", 0.3333, 0.1667, 0.523], ["N", 0.5, 0.5, 0.523], ["N", 0.6667, 0.8333, 0.523], ["N", 0.5, 0.0, 0.523], ["N", 0.6667, 0.3333, 0.523], ["N", 0.8333, 0.6667, 0.523], ["N", 0.8333, 0.1667, 0.523], ["Ga", 0.0, 0.5, 0.4817], ["Ga", 0.1667, 0.8333, 0.4817], ["Ga", 0.0, 0.0, 0.4817], ["Ga", 0.1667, 0.3333, 0.4817], ["Ga", 0.3333, 0.6667, 0.4817], ["Ga", 0.3333, 0.1667, 0.4817], ["Ga", 0.5, 0.5, 0.4817], ["Ga", 0.6667, 0.8333, 0.4817], ["Ga", 0.5, 0.0, 0.4817], ["Ga", 0.6667, 0.3333, 0.4817], ["Ga", 0.8333, 0.6667, 0.4817], ["Ga", 0.8333, 0.1667, 0.4817], ["N", 0.1667, 0.6667, 0.4682], ["N", 0.3333, 1.0, 0.4682], ["N", 0.1667, 0.1667, 0.4682], ["N", 0.3333, 0.5, 0.4682], ["N", 0.5, 0.8333, 0.4682], ["N", 0.5, 0.3333, 0.4682], ["N", 0.6667, 0.6667, 0.4682], ["N", 0.8333, 1.0, 0.4682], ["N", 0.6667, 0.1667, 0.4682], ["N", 0.8333, 0.5, 0.4682], ["N", 0.0, 0.8333, 0.4682], ["N", 1.0, 0.3333, 0.4682], ["Ga", 0.1667, 0.6667, 0.427], ["Ga", 0.3333, 1.0, 0.427], ["Ga", 0.1667, 0.1667, 0.427], ["Ga", 0.3333, 0.5, 0.427], ["Ga", 0.5, 0.8333, 0.427], ["Ga", 0.5, 0.3333, 0.427], ["Ga", 0.6667, 0.6667, 0.427], ["Ga", 0.8333, 1.0, 0.427], ["Ga", 0.6667, 0.1667, 0.427], ["Ga", 0.8333, 0.5, 0.427], ["Ga", 0.0, 0.8333, 0.427], ["Ga", 1.0, 0.3333, 0.427], ["N", 0.0, 0.5, 0.4135], ["N", 0.1667, 0.8333, 0.4135], ["N", 0.0, 0.0, 0.4135], ["N", 0.1667, 0.3333, 0.4135], ["N", 0.3333, 0.6667, 0.4135], ["N", 0.3333, 0.1667, 0.4135], ["N", 0.5, 0.5, 0.4135], ["N", 0.6667, 0.8333, 0.4135], ["N", 0.5, 0.0, 0.4135], ["N", 0.6667, 0.3333, 0.4135], ["N", 0.8333, 0.6667, 0.4135], ["N", 0.8333, 0.1667, 0.4135], ["Ga", 0.0, 0.5, 0.3723], ["Ga", 0.1667, 0.8333, 0.3723], ["Ga", 0.0, 0.0, 0.3723], ["Ga", 0.1667, 0.3333, 0.3723], ["Ga", 0.3333, 0.6667, 0.3723], ["Ga", 0.3333, 0.1667, 0.3723], ["Ga", 0.5, 0.5, 0.3723], ["Ga", 0.6667, 0.8333, 0.3723], ["Ga", 0.5, 0.0, 0.3723], ["Ga", 0.6667, 0.3333, 0.3723], ["Ga", 0.8333, 0.6667, 0.3723], ["Ga", 0.8333, 0.1667, 0.3723], ["N", 0.1667, 0.6667, 0.3588], ["N", 0.3333, 1.0, 0.3588], ["N", 0.1667, 0.1667, 0.3588], ["N", 0.3333, 0.5, 0.3588], ["N", 0.5, 0.8333, 0.3588], ["N", 0.5, 0.3333, 0.3588], ["N", 0.6667, 0.6667, 0.3588], ["N", 0.8333, 1.0, 0.3588], ["N", 0.6667, 0.1667, 0.3588], ["N", 0.8333, 0.5, 0.3588], ["N", 0.0, 0.8333, 0.3588], ["N", 1.0, 0.3333, 0.3588], ["H", 0.3333, 1.0, 0.3373], ["H", 0.1667, 0.1667, 0.3373], ["H", 0.3333, 0.5, 0.3373], ["H", 0.5, 0.8333, 0.3373], ["H", 0.6667, 0.6667, 0.3373], ["H", 0.6667, 0.1667, 0.3373], ["H", 0.8333, 0.5, 0.3373], ["H", 0.0, 0.8333, 0.3373], ["H", 1.0, 0.3333, 0.3373], ["Ga", 0.9973, 0.4987, 0.9986], ["Ga", 0.1667, 0.831, 0.0005], ["Ga", 0.9992, 0.0034, 0.0006], ["Ga", 0.1658, 0.3328, 0.999], ["Ga", 0.3296, 0.6645, 0.0012], ["Ga", 0.338, 0.1653, 0.998], ["Ga", 0.4983, 0.5, 0.0011], ["Ga", 0.6651, 0.8312, 0.9988], ["Ga", 0.5003, 0.9994, 0.0012], ["Ga", 0.6672, 0.3356, 0.003], ["Ga", 0.8367, 0.6686, 0.0006], ["Ga", 0.8309, 0.1677, 0.001], ["N", 0.1625, 0.6632, 0.0138], ["N", 0.3321, 0.9983, 0.0136], ["N", 0.1717, 0.1686, 0.0123], ["N", 0.3305, 0.4987, 0.0141], ["N", 0.4989, 0.8306, 0.0132], ["N", 0.4982, 0.3333, 0.0136], ["N", 0.6681, 0.6661, 0.013], ["N", 0.829, 0.9992, 0.0135], ["N", 0.6658, 0.1666, 0.0147], ["N", 0.8362, 0.5038, 0.0144], ["N", 0.0027, 0.8378, 0.0131], ["N", 0.0004, 0.3337, 0.0132], ["Ga", 0.1656, 0.6657, 0.0547], ["Ga", 0.333, 0.0001, 0.0545], ["Ga", 0.1683, 0.1676, 0.0539], ["Ga", 0.3324, 0.4995, 0.0548], ["Ga", 0.5001, 0.8329, 0.0545], ["Ga", 0.4989, 0.3329, 0.0547], ["Ga", 0.6671, 0.6668, 0.0544], ["Ga", 0.8322, 0.9997, 0.0546], ["Ga", 0.6668, 0.1663, 0.0553], ["Ga", 0.8348, 0.5011, 0.055], ["Ga", 0.0007, 0.8342, 0.0545], ["Ga", 0.0007, 0.3341, 0.0543], ["N", 0.0, 0.5, 0.0682], ["N", 0.1667, 0.8333, 0.0682], ["N", 0.0, 0.0, 0.0682], ["N", 0.1667, 0.3333, 0.0682], ["N", 0.3333, 0.6667, 0.0682], ["N", 0.3333, 0.1667, 0.0682], ["N", 0.5, 0.5, 0.0682], ["N", 0.6667, 0.8333, 0.0682], ["N", 0.5, 0.0, 0.0682], ["N", 0.6667, 0.3333, 0.0682], ["N", 0.8333, 0.6667, 0.0682], ["N", 0.8333, 0.1667, 0.0682], ["Ga", 0.0, 0.5, 0.1094], ["Ga", 0.1667, 0.8333, 0.1094], ["Ga", 0.0, 0.0, 0.1094], ["Ga", 0.1667, 0.3333, 0.1094], ["Ga", 0.3333, 0.6667, 0.1094], ["Ga", 0.3333, 0.1667, 0.1094], ["Ga", 0.5, 0.5, 0.1094], ["Ga", 0.6667, 0.8333, 0.1094], ["Ga", 0.5, 0.0, 0.1094], ["Ga", 0.6667, 0.3333, 0.1094], ["Ga", 0.8333, 0.6667, 0.1094], ["Ga", 0.8333, 0.1667, 0.1094], ["N", 0.1667, 0.6667, 0.1229], ["N", 0.3333, 1.0, 0.1229], ["N", 0.1667, 0.1667, 0.1229], ["N", 0.3333, 0.5, 0.1229], ["N", 0.5, 0.8333, 0.1229], ["N", 0.5, 0.3333, 0.1229], ["N", 0.6667, 0.6667, 0.1229], ["N", 0.8333, 1.0, 0.1229], ["N", 0.6667, 0.1667, 0.1229], ["N", 0.8333, 0.5, 0.1229], ["N", 0.0, 0.8333, 0.1229], ["N", 1.0, 0.3333, 0.1229], ["Ga", 0.1667, 0.6667, 0.1642], ["Ga", 0.3333, 1.0, 0.1642], ["Ga", 0.1667, 0.1667, 0.1642], ["Ga", 0.3333, 0.5, 0.1642], ["Ga", 0.5, 0.8333, 0.1642], ["Ga", 0.5, 0.3333, 0.1642], ["Ga", 0.6667, 0.6667, 0.1642], ["Ga", 0.8333, 1.0, 0.1642], ["Ga", 0.6667, 0.1667, 0.1642], ["Ga", 0.8333, 0.5, 0.1642], ["Ga", 0.0, 0.8333, 0.1642], ["Ga", 1.0, 0.3333, 0.1642], ["N", 0.0, 0.5, 0.1777], ["N", 0.1667, 0.8333, 0.1777], ["N", 0.0, 0.0, 0.1777], ["N", 0.1667, 0.3333, 0.1777], ["N", 0.3333, 0.6667, 0.1777], ["N", 0.3333, 0.1667, 0.1777], ["N", 0.5, 0.5, 0.1777], ["N", 0.6667, 0.8333, 0.1777], ["N", 0.5, 0.0, 0.1777], ["N", 0.6667, 0.3333, 0.1777], ["N", 0.8333, 0.6667, 0.1777], ["N", 0.8333, 0.1667, 0.1777], ["Ga", 0.0, 0.5, 0.2189], ["Ga", 0.1667, 0.8333, 0.2189], ["Ga", 0.0, 0.0, 0.2189], ["Ga", 0.1667, 0.3333, 0.2189], ["Ga", 0.3333, 0.6667, 0.2189], ["Ga", 0.3333, 0.1667, 0.2189], ["Ga", 0.5, 0.5, 0.2189], ["Ga", 0.6667, 0.8333, 0.2189], ["Ga", 0.5, 0.0, 0.2189], ["Ga", 0.6667, 0.3333, 0.2189], ["Ga", 0.8333, 0.6667, 0.2189], ["Ga", 0.8333, 0.1667, 0.2189], ["N", 0.1667, 0.6667, 0.2324], ["N", 0.3333, 1.0, 0.2324], ["N", 0.1667, 0.1667, 0.2324], ["N", 0.3333, 0.5, 0.2324], ["N", 0.5, 0.8333, 0.2324], ["N", 0.5, 0.3333, 0.2324], ["N", 0.6667, 0.6667, 0.2324], ["N", 0.8333, 1.0, 0.2324], ["N", 0.6667, 0.1667, 0.2324], ["N", 0.8333, 0.5, 0.2324], ["N", 0.0, 0.8333, 0.2324], ["N", 1.0, 0.3333, 0.2324], ["H", 0.3333, 1.0, 0.2539], ["H", 0.1667, 0.1667, 0.2539], ["H", 0.3333, 0.5, 0.2539], ["H", 0.5, 0.8333, 0.2539], ["H", 0.6667, 0.6667, 0.2539], ["H", 0.6667, 0.1667, 0.2539], ["H", 0.8333, 0.5, 0.2539], ["H", 0.0, 0.8333, 0.2539], ["H", 1.0, 0.3333, 0.2539], ["O", 0.9832, 0.0374, 0.9635], ["O", 0.1377, 0.4881, 0.6987], ["O", 0.5364, 0.5387, 0.627], ["O", 0.2333, 0.6499, 0.7453], ["Ta", 0.9448, 0.1316, 0.9361], ["O", 0.3336, 0.157, 0.6286], ["O", 0.9601, 0.6867, 0.6739], ["O", 0.9783, 0.1176, 0.791], ["Ta", 0.3267, 0.4868, 0.9393], ["Ta", 0.4793, 0.823, 0.654], ["Ta", 0.647, 0.7847, 0.9213], ["O", 0.8344, 0.2422, 0.807], ["O", 0.0471, 0.147, 0.6744], ["Sr", 0.7039, 0.3898, 0.7581], ["Ta", 0.1646, 0.6573, 0.7818], ["O", 0.0831, 0.1443, 0.9102], ["O", 0.9863, 0.6167, 0.7882], ["O", 0.9648, 0.8484, 0.9044], ["O", 0.1934, 0.3153, 0.6285], ["O", 0.9417, 0.2954, 0.9135], ["O", 0.7007, 0.1063, 0.8598], ["O", 0.8402, 0.1958, 0.9617], ["O", 0.3411, 0.3748, 0.91], ["O", 0.9105, 0.3816, 0.8617], ["Ta", 0.847, 0.0513, 0.6662], ["O", 0.1231, 0.0342, 0.8598], ["O", 0.829, 0.486, 0.9133], ["O", 0.8759, 0.6911, 0.9621], ["O", 0.9748, 0.4875, 0.9595], ["O", 0.7082, 0.655, 0.9164], ["O", 0.6513, 0.8289, 0.8809], ["O", 0.6242, 0.199, 0.92], ["Ta", 0.6268, 0.7065, 0.7587], ["O", 0.9734, 0.5097, 0.6298], ["O", 0.8279, 0.3993, 0.6834], ["O", 0.6549, 0.9573, 0.8087], ["O", 0.2665, 0.8758, 0.8614], ["O", 0.7869, 0.991, 0.9206], ["O", 0.8658, 0.173, 0.6986], ["Ta", 0.5114, 0.4429, 0.7023], ["O", 0.3663, 0.8836, 0.9182], ["O", 0.3554, 0.6875, 0.6289], ["Ta", 0.092, 0.8576, 0.8755], ["Ta", 0.0291, 0.0297, 0.8179], ["O", 0.8403, 0.8644, 0.6665], ["O", 0.3016, 0.6403, 0.9622], ["O", 0.8759, 0.9962, 0.843], ["O", 0.1323, 0.8212, 0.6283], ["O", 0.4693, 0.7889, 0.8427], ["O", 0.7681, 0.453, 0.8231], ["O", 0.4805, 0.3679, 0.7993], ["Ta", 0.4077, 0.2212, 0.8221], ["O", 0.4548, 0.6671, 0.9191], ["O", 0.1788, 0.8046, 0.962], ["Ta", 0.8125, 0.3431, 0.9392], ["O", 0.082, 0.7132, 0.9079], ["O", 0.6436, 0.8221, 0.6284], ["O", 0.5041, 0.7328, 0.733], ["Ta", 0.226, 0.7206, 0.9338], ["O", 0.8471, 0.1383, 0.6327], ["Sr", 0.4512, 0.5461, 0.8312], ["Ta", 0.8305, 0.6503, 0.8143], ["O", 0.9787, 0.7307, 0.8502], ["O", 0.2646, 0.8241, 0.8023], ["O", 0.667, 0.532, 0.675], ["O", 0.6986, 0.1376, 0.7589], ["O", 0.6501, 0.9672, 0.6738], ["O", 0.5231, 0.6751, 0.6751], ["Ta", 0.9499, 0.3657, 0.7059], ["O", 0.3725, 0.1552, 0.96], ["O", 0.5531, 0.1818, 0.828], ["O", 0.462, 0.4964, 0.9631], ["O", 0.1813, 0.0043, 0.6732], ["O", 0.8255, 0.6719, 0.629], ["O", 0.7461, 0.6331, 0.7793], ["Ta", 0.3327, 0.6312, 0.7133], ["O", 0.6908, 0.3464, 0.9652], ["O", 0.6215, 0.5675, 0.7324], ["O", 0.3574, 0.7723, 0.686], ["O", 0.1842, 0.531, 0.916], ["Ta", 0.6859, 0.9409, 0.849], ["O", 0.6828, 0.3634, 0.6319], ["Ta", 0.2099, 0.1932, 0.6529], ["O", 0.1456, 0.3207, 0.8683], ["Ta", 0.6583, 0.6773, 0.6509], ["O", 0.2257, 0.1033, 0.808], ["O", 0.2159, 0.5774, 0.8104], ["O", 0.3133, 0.0982, 0.9032], ["Ta", 0.4475, 0.0795, 0.9345], ["O", 0.3759, 0.2971, 0.8546], ["Ta", 0.8423, 0.5158, 0.6524], ["Ta", 0.0711, 0.4205, 0.883], ["O", 0.166, 0.3406, 0.9593], ["O", 0.3708, 0.3085, 0.6749], ["Ta", 0.2888, 0.7475, 0.8387], ["O", 0.4855, 0.9755, 0.6325], ["O", 0.3601, 0.4745, 0.7146], ["O", 0.7579, 0.9021, 0.7608], ["O", 0.1862, 0.5971, 0.8634], ["Sr", 0.5032, 0.1696, 0.6646], ["Ta", 0.0338, 0.8622, 0.6544], ["Ta", 0.2443, 0.2084, 0.8885], ["O", 0.5071, 0.0065, 0.963], ["Ta", 0.8843, 0.6717, 0.9244], ["O", 0.92, 0.4042, 0.7409], ["Ta", 0.7781, 0.0652, 0.7802], ["Ta", 0.7581, 0.2829, 0.836], ["O", 0.6577, 0.8082, 0.9606], ["O", 0.5046, 0.6512, 0.7868], ["O", 0.7043, 0.671, 0.8345], ["O", 0.5363, 0.3037, 0.7159], ["O", 0.9604, 0.8559, 0.8045], ["O", 0.0342, 0.0078, 0.6284]]}, "definitions": "The barrier for holes is the channel's valence edge less the insulator's, and that for electrons is the insulator's conduction edge less the channel's. By our own rule, the glass's valence edge passes over one filled level for every 20 anions, which in oxides usually puts it 0.2 to 0.7 eV under the highest, and with nitrogen can put it further. Its conduction edge passes over up to as many empty levels that are spread over fewer than ten atoms.", "run_times": ["r²SCAN and HSE06 on the channel's crystal (4 atoms): 11 s on 16 vCPUs (Intel Xeon).", "melt, quench and vibrations of the glass with PET-MAD, 6 runs (97 atoms): 2,061 to 2,220 s each on 4 vCPUs (AMD EPYC).", "r²SCAN relaxation of the glass in the DFT code, 6 runs (97 atoms): 237 to 556 s each on 16 vCPUs (AMD EPYC, Intel Xeon).", "levels of the glass in the DFT code, once with HSE06 and twice with dielectric-dependent PBE0, 6 runs (97 atoms): 220 to 418 s each on 16 vCPUs (AMD EPYC, Intel Xeon).", "melt and quench of the insulator on the channel with PET-MAD, 10 runs (281 atoms): 692 to 2,181 s each on 16 vCPUs (AMD EPYC, Intel Xeon).", "r²SCAN relaxation of the stack in the DFT code, 10 runs (371 atoms): 434 to 708 s each on 16 vCPUs (AMD EPYC, Intel Xeon)."]}